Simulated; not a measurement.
{"formula": "Cs2CuScI6", "space_group": "Fm-3m", "property": "relaxed structure and formation energy", "method": {"name": "r²SCAN+rVV10", "program": "our DFT code"}, "notes": ["A learned potential took the relaxation's first steps, and DFT finished it. No distortion of lower symmetry was looked for, except any that an order of spins or orbitals brings, so the crystal may be unstable against one.", "The values with spin–orbit coupling rest on a further run, with no atom moved. All the others leave it out. In our tests on six compounds, our DFT code and VASP differed by 0.01 eV per atom on average in the coupling's effect on the formation energy.", "The hull is built from a list of measured and predicted phases of these elements, in the same method. Most of those were relaxed by a learned potential and then loosely by DFT, which in a few left the potential's cell as it was.", "In our tests the cohesive energies of 22 transition metals missed by 0.4 eV per atom on average, and a compound carries its elements' errors in proportion.", "The formation energy is relative to bcc Cs, fcc Cu, hcp Sc (ferromagnetic in r²SCAN+rVV10, unlike the real metal; the moments lower that metal by about 40 meV per Sc atom) and solid I₂.", "Our list of phases has no other structure of this formula, so none was compared.", "r²SCAN binds monovalent Cu in halides too weakly against divalent Cu and the metal, by 0.3 to 0.5 eV for each Cu atom in our tests against measurement. So it makes the real CuCl, CuBr and CuI unstable, and halides with less Cu too stable.", "r²SCAN+rVV10 puts Cu's and Ag's filled d levels too high, so such a compound's gap is typically 1 to 2 eV too narrow, and can close.", "With spin–orbit coupling a gap in r²SCAN+rVV10 is usually too narrow, so it needn't be nearer the real one than the gap without."], "values": {"formation_energy_eV_per_atom": -1.301, "energy_above_hull_meV_per_atom": 64, "cohesive_energy_eV_per_atom": 3.16, "band_gap_eV": 1.78, "gap_is_direct": false, "least_direct_gap_eV": 1.99, "density_g_per_cm3": 4.98, "volume_Å3_per_atom": 37.88, "magnetic_order": "none", "formation_energy_with_spin_orbit_eV_per_atom": -1.286, "band_gap_with_spin_orbit_eV": 1.67, "least_direct_gap_with_spin_orbit_eV": 1.88, "dimensions_of_bonding": 3, "is_polar": false, "nearest_neighbours_Å": {"Cu–I": 2.85, "Sc–I": 2.89, "Cs–I": 4.06}, "neighbours": {"Cs": "12 I at 4.06 Å [CsI₁₂ cuboctahedron]", "Cu": "6 I at 2.85 Å [CuI₆ octahedron]", "Sc": "6 I at 2.89 Å [ScI₆ octahedron]", "I": "1 Cu at 2.85 Å, 1 Sc at 2.89 Å (Cu–I–Sc 180°) and 4 Cs at 4.06 Å"}, "lowest_mixture_of_other_formulas": [{"formula": "Cs3Sc2I9", "space_group": "P6_3/mmc", "share_of_atoms": 0.467, "formation_energy_eV_per_atom": -1.636, "structure_is_from": "the Materials Project"}, {"formula": "Cs3ScI6", "space_group": "P4_2/m", "share_of_atoms": 0.333, "formation_energy_eV_per_atom": -1.688, "structure_is_by_analogy": true}, {"formula": "Cu4I5", "space_group": "I-4", "share_of_atoms": 0.18, "formation_energy_eV_per_atom": -0.215, "structure_is_from": "OQMD"}, {"formula": "Cu", "share_of_atoms": 0.02}], "energy_above_that_mixture_meV_per_atom": 64}, "structure": {"cell": {"a": 11.486}, "sites": [["Cs", "8c", 0.25, 0.25, 0.25], ["Cu", "4a", 0, 0, 0], ["Sc", "4b", 0.5, 0.5, 0.5], ["I", "24e", 0.2485, 0, 0]], "relaxed_in": "r²SCAN+rVV10", "before_relaxation": {"source": "a calculated one from the Alexandria database", "space_group": "Fm-3m", "cell": {"a": 11.678}, "sites": [["Cs", "8c", 0.25, 0.25, 0.25], ["Cu", "4a", 0, 0, 0], ["Sc", "4b", 0.5, 0.5, 0.5], ["I", "24e", 0.2496, 0, 0]]}}, "notes_on_the_results": {"notes": ["Through its 6 I, Cu shares corners with 6 Sc. Through its 6 I, Sc shares corners with 6 Cu. That count leaves out Cs.", "No moments survive from a start with parallel spins.", "The band gap is indirect, from L to X. The least direct gap lies at L."], "on_the_method": {"known_error": "On compounds with a large volume per atom in our tests, it missed measured formation enthalpies by 0.06 eV per atom and volumes by 1.7% on average. Its competing phases and elements may have used any of our builds. Put on one zero, their energies agreed within 0.13 meV per atom in nine of ten, but about one magnetic run in fifty ended in another state."}}, "run_times": {"relaxation_and_ground_state": ["The learned potential PET-MAD, first guess at the structure, which DFT may not use (10 atoms): 13 s on 4 vCPUs (AMD EPYC).", "Our DFT code, r²SCAN+rVV10 single point, 2 runs (10 atoms): 6 s (16 k-points) and 11 s (3×3×3 k-mesh, spin-polarised) on 4 vCPUs (Intel Xeon).", "Our DFT code, r²SCAN+rVV10 relaxation (10 atoms, 3×3×3 k-mesh, 5 steps): 16 s on 4 vCPUs (Intel Xeon).", "Our DFT code, r²SCAN+rVV10 relaxation (10 atoms, 5×5×5 k-mesh, 2 steps): 6 s on 16 vCPUs (Intel Xeon).", "Our DFT code, r²SCAN+rVV10 single point with band energies, 2 runs (10 atoms, 3×3×3 k-mesh): 13 s (bands at 22 k-points) and 16 s (bands at 19 k-points) on 4 vCPUs (Intel Xeon).", "Our DFT code, r²SCAN+rVV10+SOC single point with band energies, 2 runs (10 atoms, 16 k-points): 5 s (with a search for the band edges over many further k-points) and 9 s (bands at 8 k-points) on 16 vCPUs.", "Together these used 10 vCPU-minutes."]}}